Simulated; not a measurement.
{"series": "The asymmetric 54.0° boundary (-2 -11 8)/(-4 -1 2) (Σ63) in cubic conductors", "what_changes": "the conductor", "about": "These values are gathered from the members' own records, and the series may have further members that aren't given here. A pair of members is compared in the methods that have both. The methods disagree on it if two put it in opposite orders, each by more than any stated margin, and it's otherwise too close to tell if one is within that margin. Signs are counted likewise. A percentage is null where the mean size is within the margin. Agreement between methods doesn't show that they're right.", "quantities": [{"quantity": "the specific resistance at 300 K, in fΩ m²", "methods_and_checks": [{"for": ["Cu (fcc)", "Ir (fcc)", "Mo (bcc)", "Rh (fcc)"], "about": "Plane-wave DFT, of one flat boundary in a small repeat, which r²SCAN relaxed from learned potentials' proposals. A resistance is from the Landauer transmission, and leaves out the perfect crystals' ballistic one. This method missed its lab check. As a share of what measured polycrystals show for each boundary crossed, which is itself uncertain by up to twofold, the median resistance of three to five clean general boundaries was about 110% in Al, 30% in Cu and 30% in Ni. Against less certain measurements it was about 110% in Ag, 50% in Au and 90% in Mo. In Zn the search gave too few boundaries to compare. Earlier studies by this method missed too, as real boundaries in bulk metals resisted more than the calculated ones. These energies haven't been compared with measurements."}, {"for": ["Al3Sc (L12)", "CoSi2 (fluorite)", "NiAl (CsCl type)", "RuAl (CsCl type)"], "about": "Plane-wave DFT, of one flat boundary in a small repeat, which r²SCAN relaxed from learned potentials' proposals. A resistance is from the Landauer transmission, and leaves out the perfect crystals' ballistic one. We found no usable measurement of the resistance of a boundary or fault in such a compound. On elemental metals' clean boundaries this method missed its lab check, as in earlier studies, since real polycrystals resisted up to several times as much. These energies haven't been compared with measurements."}], "members": [{"member": "Cu (fcc)", "r²SCAN": 0.191, "PBEsol": 0.19, "LAK": 0.199}, {"member": "Al3Sc (L12)", "r²SCAN": 1.92, "PBEsol": 1.9, "LAK": 1.94}, {"member": "CoSi2 (fluorite)", "note": "Atoms in the middle between the two boundaries lie up to 0.2 Å from the crystal's sites, so the junction is strained where it meets the perfect crystals, and a longer cell may give other values. In PBEsol: a crystal's potential in the slab strays from its bulk's by over 0.15 eV somewhere, so the slab may be too short.", "r²SCAN": 2.22, "PBEsol": 2.09, "LAK": 2.35}, {"member": "Ir (fcc)", "note": "Fewer than two of the independent searches ended on a form that r²SCAN puts within 0.03 J/m² of this one, so a lower one may well exist.", "r²SCAN": 0.629, "PBEsol": 0.613, "LAK": 0.661, "PBEsol+SOC": 0.646}, {"member": "Mo (bcc)", "r²SCAN": 0.828, "PBEsol": 0.797, "LAK": 0.867}, {"member": "NiAl (CsCl type)", "note": "Atoms in the middle between the two boundaries lie up to 0.2 Å from the crystal's sites, so the junction is strained where it meets the perfect crystals, and a longer cell may give other values. In r²SCAN, PBEsol and LAK: a crystal's potential in the slab strays from its bulk's by over 0.15 eV somewhere, so the slab may be too short.", "r²SCAN": 0.653, "PBEsol": 0.622, "LAK": 0.703}, {"member": "Rh (fcc)", "note": "In r²SCAN another form, within 0.01 J/m² of this one, resists 7% less.", "r²SCAN": 0.45, "PBEsol": 0.459, "LAK": 0.437}, {"member": "RuAl (CsCl type)", "note": "Fewer than two of the independent searches ended on a form that r²SCAN puts within 0.03 J/m² of this one, so a lower one may well exist. In r²SCAN another form, within 0.03 J/m² of this one, resists 22% less.", "r²SCAN": 1.6, "PBEsol": 1.51, "LAK": 1.73}], "agreement": {"margin": 0.07, "all methods": {"on_each_member's_sign": {"agree": 8, "disagree": 0}, "on_each_pair's_order": {"agree": 27, "disagree": 0, "too_close_to_tell": 1}}, "PBEsol against r²SCAN": {"on_each_member's_sign": {"agree": 8, "disagree": 0}, "on_each_pair's_order": {"agree": 27, "disagree": 0, "too_close_to_tell": 1}, "mean_difference": -0.0388, "mean_absolute_difference_as_percent_of_the_mean_size": 3.9, "mean_absolute_difference_in_changes_between_members_as_percent_of_their_mean_size": 6.0}, "LAK against r²SCAN": {"on_each_member's_sign": {"agree": 8, "disagree": 0}, "on_each_pair's_order": {"agree": 27, "disagree": 0, "too_close_to_tell": 1}, "mean_difference": 0.0495, "mean_absolute_difference_as_percent_of_the_mean_size": 5.0, "mean_absolute_difference_in_changes_between_members_as_percent_of_their_mean_size": 6.9}}}, {"quantity": "the energy, in J/m²", "methods_and_checks": [{"for": ["Cu (fcc)", "Ir (fcc)", "Mo (bcc)", "Rh (fcc)"], "about": "Plane-wave DFT, of one flat boundary in a small repeat, which r²SCAN relaxed from learned potentials' proposals. A resistance is from the Landauer transmission, and leaves out the perfect crystals' ballistic one. This method missed its lab check. As a share of what measured polycrystals show for each boundary crossed, which is itself uncertain by up to twofold, the median resistance of three to five clean general boundaries was about 110% in Al, 30% in Cu and 30% in Ni. Against less certain measurements it was about 110% in Ag, 50% in Au and 90% in Mo. In Zn the search gave too few boundaries to compare. Earlier studies by this method missed too, as real boundaries in bulk metals resisted more than the calculated ones. These energies haven't been compared with measurements."}, {"for": ["Al3Sc (L12)", "CoSi2 (fluorite)", "NiAl (CsCl type)", "RuAl (CsCl type)"], "about": "Plane-wave DFT, of one flat boundary in a small repeat, which r²SCAN relaxed from learned potentials' proposals. A resistance is from the Landauer transmission, and leaves out the perfect crystals' ballistic one. We found no usable measurement of the resistance of a boundary or fault in such a compound. On elemental metals' clean boundaries this method missed its lab check, as in earlier studies, since real polycrystals resisted up to several times as much. These energies haven't been compared with measurements."}], "members": [{"member": "Cu (fcc)", "r²SCAN": 0.97, "PBEsol": 1.01, "RPBE": 0.79}, {"member": "Al3Sc (L12)", "r²SCAN": 1.17, "PBEsol": 1.13, "RPBE": 0.97}, {"member": "CoSi2 (fluorite)", "note": "Atoms in the middle between the two boundaries lie up to 0.2 Å from the crystal's sites, so the junction is strained where it meets the perfect crystals, and a longer cell may give other values. In PBEsol: a crystal's potential in the slab strays from its bulk's by over 0.15 eV somewhere, so the slab may be too short.", "r²SCAN": 1.37, "PBEsol": 1.26, "RPBE": 1.1}, {"member": "Ir (fcc)", "note": "Fewer than two of the independent searches ended on a form that r²SCAN puts within 0.03 J/m² of this one, so a lower one may well exist.", "r²SCAN": 2.0, "PBEsol": 2.16, "RPBE": 1.82}, {"member": "Mo (bcc)", "r²SCAN": 2.02, "PBEsol": 1.95, "RPBE": 1.8}, {"member": "NiAl (CsCl type)", "note": "Atoms in the middle between the two boundaries lie up to 0.2 Å from the crystal's sites, so the junction is strained where it meets the perfect crystals, and a longer cell may give other values. In r²SCAN, PBEsol and LAK: a crystal's potential in the slab strays from its bulk's by over 0.15 eV somewhere, so the slab may be too short.", "r²SCAN": 1.19, "PBEsol": 1.1, "RPBE": 0.97}, {"member": "Rh (fcc)", "note": "In r²SCAN another form, within 0.01 J/m² of this one, resists 7% less.", "r²SCAN": 1.62, "PBEsol": 1.78, "RPBE": 1.45}, {"member": "RuAl (CsCl type)", "note": "Fewer than two of the independent searches ended on a form that r²SCAN puts within 0.03 J/m² of this one, so a lower one may well exist. In r²SCAN another form, within 0.03 J/m² of this one, resists 22% less.", "r²SCAN": 1.67, "PBEsol": 1.63, "RPBE": 1.48}], "agreement": {"margin": 0.03, "all methods": {"on_each_member's_sign": {"agree": 8, "disagree": 0}, "on_each_pair's_order": {"agree": 25, "disagree": 1, "too_close_to_tell": 2}}, "PBEsol against r²SCAN": {"on_each_member's_sign": {"agree": 8, "disagree": 0}, "on_each_pair's_order": {"agree": 25, "disagree": 1, "too_close_to_tell": 2}, "mean_difference": 0.00125, "mean_absolute_difference_as_percent_of_the_mean_size": 5.9, "mean_absolute_difference_in_changes_between_members_as_percent_of_their_mean_size": 26.3}, "RPBE against r²SCAN": {"on_each_member's_sign": {"agree": 8, "disagree": 0}, "on_each_pair's_order": {"agree": 25, "disagree": 0, "too_close_to_tell": 3}, "mean_difference": -0.204, "mean_absolute_difference_as_percent_of_the_mean_size": 13.6, "mean_absolute_difference_in_changes_between_members_as_percent_of_their_mean_size": 7.8}}}]}